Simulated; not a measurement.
{"formula": "La8AgIn2", "space_group": "Immm", "property": "orbital make-up of the electronic states", "method": {"name": "r²SCAN, with Löwdin's projections of the states", "program": "our DFT code", "known_error": "In our tests on 61 crystals, our DFT code and VASP agreed within 0.05 eV on a centre and 1 point on a share nine times in ten, but another choice of orbitals often changes a share by 10 to 60% of itself, and typically moves a centre by 0.1 eV, or by 0.3 for an early metal's d and 0.7 for a metal's p."}, "notes": ["Our DFT code projects the states on free atoms' orbitals, made orthogonal by Löwdin's method, and our own script averages over energy, so counts and shares are approximate.", "A shell's centre is the mean energy of the middle 80% of its filled states, over all its element's atoms, and its marks are the means around their 10% and 90% points. Its count includes its share of the bonds, so a formally empty shell has one too.", "Energies are from the Fermi level, and states are counted down to −12 eV, or −17 for La 5d, In 5s and In 5p. A shell may have gaps between its marks, so its centre is a mean and needn't be a level. Weight in a distant band can pull a mark far out, and the centre too.", "Densities of states are of both spins, and are converged to about 5%, except beside narrow peaks and in dips. Those at the Fermi level are averaged over about 0.1 eV, so beside a steep edge they take in its tail.", "The rest of the states lies in shells that aren't named, such as most elements' outer s, or in no orbital, as between the atoms. Most metals' empty p shells aren't projected on, so their neighbours' counts and shares take in part of that weight.", "The d shell of La is wide enough to take in part of the neighbours' states, so its weight in the filled states and at the Fermi level can be too high.", "The f shell of La is empty in the free atom, so its count is mixed in from other states, and its weight in the filled states and at the Fermi level depends much on the projection.", "These states are calculated without spin–orbit coupling, which would split In 5p."], "values": {"filled_shells": {"La 5d": {"electrons_per_atom": 2.3, "centre_eV": -1.14, "lower_mark_eV": -3.6, "upper_mark_eV": -0.2}, "La 4f": {"electrons_per_atom": 0.1, "centre_eV": -0.79, "lower_mark_eV": -2.9, "upper_mark_eV": -0.1}, "Ag 4d": {"electrons_per_atom": 9.7, "centre_eV": -5.16, "lower_mark_eV": -5.3, "upper_mark_eV": -5.0}, "In 5s": {"electrons_per_atom": 1.1, "centre_eV": -5.39, "lower_mark_eV": -5.6, "upper_mark_eV": -4.8}, "In 5p": {"electrons_per_atom": 2.0, "centre_eV": -1.46, "lower_mark_eV": -2.1, "upper_mark_eV": -0.6}}, "states_at_the_fermi_level_per_eV_per_atom": 1.07, "mean_states_per_eV_per_atom_in_ranges_from_the_fermi_level": {"−1.5 to 0 eV": 1.09, "−0.3 to 0 eV": 0.99, "0 to 0.3 eV": 1.14, "0 to 1.5 eV": 1.51}, "shares_at_the_fermi_level_percent": {"La 5d": 77, "La 4f": 9, "In 5p": 4, "In 5s": 1, "Ag 4d": 1, "the rest": 9}, "states_at_the_fermi_level_per_eV_per_atom_of_its_element": {"La 5d": 1.14, "La 4f": 0.13, "Ag 4d": 0.061, "In 5s": 0.031, "In 5p": 0.23}}, "structure": {"cell": {"a": 5.562, "b": 7.388, "c": 17.316}, "sites": [["La", "4g", 0, 0.2815, 0], ["La", "4i", 0, 0, 0.1996], ["La", "8l", 0, 0.2338, 0.3627], ["Ag", "2b", 0, 0.5, 0.5], ["In", "4j", 0.5, 0, 0.3141]], "relaxed_in": "r²SCAN", "starting_structure": "a calculated one from the Alexandria database"}, "ground_state": {"method": "r²SCAN", "program": "our DFT code", "energy_above_hull_meV_per_atom": 57, "magnetic_order": "none"}, "notes_on_the_results": {"notes": ["Within 1.5 eV of the Fermi level the density of states, per eV and atom and averaged over about 0.1 eV, is highest (2.66) at the upper end of that range. Within 1.5 eV of the Fermi level it is lowest (0.85) at −0.65 eV."]}, "run_times": {"this_property": ["Our DFT code, r²SCAN single point with density of states (11 atoms, 7×7×7 k-mesh, 13×13×13 k-mesh for the density of states): 78 s on 16 vCPUs (AMD EPYC)."]}}